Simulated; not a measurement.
{"formula": "MgSO4", "space_group": "Cmcm", "property": "point defect", "of": {"defect": "Cl on O's site", "site": ["O", "8g", 0.2346, 0.4622, 0.25]}, "method": {"name": "HSE06 supercell at one k-point, with the atoms held where r²SCAN left them after a search in PBEsol, and corrected for its size", "program": "VASP 6.6.1, with our DFT code for the band gap and the permittivities, and pydefect 0.10.1 for the correction", "known_error": "Twenty donors' levels were 0.13 eV from measured ones on average, but the eight deeper than 0.1 eV were 0.3 off and the worst 1.2; it binds localised holes less deeply than our study in r²SCAN, by up to 2 eV in the widest gaps."}, "notes": ["Only the nearest neighbours are listed, so longer bonds may be left out.", "The remaining notes are on the crystal's structure and ground state.", "The gap in r²SCAN is typically 20 to 30% too narrow, by our tests."], "caution": "Some of these results are doubtful; see the notes after them.", "structure": {"cell": {"a": 5.184, "b": 7.899, "c": 6.464}, "sites": [["Mg", "4a", 0, 0, 0], ["S", "4c", 0, 0.351, 0.25], ["O", "8f", 0, 0.2493, 0.0621], ["O", "8g", 0.2346, 0.4622, 0.25]], "relaxed_in": "r²SCAN", "starting_structure": "a measured one from the Crystallography Open Database"}, "values": {"host_band_gap_eV": 7.79, "stable_charges": [1, -1], "transition_levels": [{"charges": "+1/-1", "above_valence_band_eV": 3.89, "below_conduction_band_eV": 3.9}]}, "ground_state": {"method": "r²SCAN", "program": "our DFT code", "energy_above_hull_meV_per_atom": 0, "magnetic_order": "none"}, "notes_on_the_results": {"notes": ["Charges from +1 to −1 were calculated, in a supercell of 96 atoms whose images lie 10.4 Å apart. There, at one mean-value k-point, away from Γ, VASP relaxed ten defect structures with PBEsol, and then, with r²SCAN, the best at each charge that the defect held. A relaxation stops, often at its first step in the second functional, once it is predicted to gain under 4 meV more in the first or 8 meV in the second, and that gain is counted. One that runs out of steps may have up to 50 meV left. The size correction (after Kumagai and Oba) uses a static permittivity of 5.0 to 8.6 by axis. Of two sites it is on the one that is lowest at a charge of +1, by 0.05 eV in PBEsol. Its other charges were started only there, and on another site its levels may differ.", "VASP then ran HSE06 on three of the defect's structures and on the perfect cell, with the atoms held. Those are the states that were stable in r²SCAN or might become so, and the hybrid hasn't tested any other charge. The valence-band top is the perfect cell's highest level, moved by r²SCAN's step from its k-point to the true top, and the gap of 7.8 eV is HSE06's by our DFT code.", "As the Fermi level rises through the gap, the defect's charge goes from +1 to −1. (+1/−1) lies 3.89 eV above the valence-band top and 3.90 eV below the conduction-band bottom. It takes more than one electron at once (negative U), and there the charge 0 lies 0.18 eV higher.", "Counting from the valence-band top, the study from r²SCAN's energies, in the same gap, has (+1/0) unsettled at 3.09 eV; (0/−1) at 4.58 eV. That study's energy at a charge of 0 isn't plain r²SCAN's, whose self-interaction tends to spread a carrier. The trapped hole's energy is taken from its orbital, as calculated in the same structure without that carrier.", "At a charge of +1, it has 1 S at 2.02 Å and 2 Mg at 2.54 Å, where O had 1 S at 1.50 Å and 2 Mg at 2.14 Å, and lies 0.6 Å off the site. At a charge of −1, it has 2 Mg at 2.28 Å and 1 O at 2.66 Å, where O had 1 S at 1.50 Å, 2 Mg at 2.14 Å and 1 O at 2.43 Å (of which 1 S is now 3.04 Å away), and lies 0.5 Å off the site, and one S atom has moved 1.4 Å away from the defect's site.", "With self-interaction taken out, the study in r²SCAN traps a hole 4.58 eV from the valence-band top, at a charge of 0. Methods can differ by half an eV or more on such a carrier, even on one structure.", "HSE06 often makes so wide a gap too narrow, by a few tenths of an eV or, in the widest, by over 2 eV, so levels may lie further from one edge or both than is given, and one just inside the true gap may be missed."]}, "run_times": {"this_property": ["Our DFT code, r²SCAN single point (12 atoms, 72 k-points): 6 s on 4 vCPUs (AMD EPYC).", "Our DFT code, HSE06 single point with band energies (12 atoms, 48 k-points, bands at 1 k-point): 16 s on 16 vCPUs (AMD EPYC).", "Our DFT code, r²SCAN single point with band energies (12 atoms, 180 k-points, bands at 4 k-points): 10 s on 4 vCPUs (AMD EPYC).", "Our DFT code, r²SCAN DFPT Γ-point phonons, permittivity and Born charges with their ground state (12 atoms, 72 k-points, further k-points of its own for the field's response): 17 s on 16 vCPUs (AMD EPYC).", "pydefect, finite-size charge corrections, 18 runs: 2 to 6 s each on 4 vCPUs, summing to 51 s.", "Its runs, timed or not, include those on the perfect crystal, and the semilocal search for the defect's structures."]}}